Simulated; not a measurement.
{"material": "amorphous Al₅₀La₅₀ oxide", "family": "amorphous high-κ oxides", "design": {"base": "Al", "second": "La", "second_percent": 50, "third": null, "third_percent": 0, "fourth": null, "fourth_percent": 0, "nitrogen": 0}, "nominal_atomic_percent": {"Al": 20.0, "La": 20.0, "O": 60.0}, "method": "One cell of this glass, which learned potentials quenched from the melt and DFT then relaxed. One cell's values scatter about the glass's. Springs kept the hot anions from pairing. So fast a quench leaves more disorder than a real glass has, and the composition may really crystallise or unmix. VASP then calculated the cells in r²SCAN+rVV10 at one k-point, without spin. A cell counts as relaxed if no force is over 0.15 eV/Å. A learned potential proposes how the ions follow a strain or a field, and directions in which it slides are pinned. That can leave one cell's modulus a fifth too high. The moduli are Voigt's averages, an upper bound. Neighbours are counted within 1.32 times the cation's usual distance to its three nearest anions, and their means are over the cations. The mean bond length averages each kind of bond's median. The formation energy is from the elements' crystals and molecules, whose runs had their own cutoff and k-meshes, with no correction. The electrons' responses are plain r²SCAN's. The spectrum is of independent electrons on a finer mesh, with the empty bands raised by HSE06's shift. Tauc's line is fitted where α is 30,000 to 200,000 per cm, and no gap is given where it ends well below the cells' lowest transitions. The index is at 633 nm, from ε∞ in a finite field, with that spectrum's dispersion.", "check_against_measurements": {"summary": "Against measurements on dense films and bulk glasses of oxides and oxynitrides, this method's mean error, and its root-mean-square error in a change, were: density 1% low and 5% (45 cases); Young's modulus 18% low and 21% (29 cases); index 1% high and 3% (34 cases); dielectric constant κ 3% low and 37% (76 cases); Tauc gap 13% low and 23% (31 cases, and 1 with no value). Over amorphous materials of all sorts, they were 1% high and 2% for 50 bond lengths, and 1% high and 13% for 53 coordination numbers. No formation energy or thermal conductivity was compared.", "properties": {"density": {"bar": "met", "least_change_taken_as_resolved": "12%"}, "Young's modulus": {"bar": "missed, with an error in a change of 21% (23% among films), against a bar of 11% and 64% for predicting no change", "least_change_taken_as_resolved": "26%"}, "refractive index": {"bar": "missed, with an error in a change of 4.1% among films, against a bar of 3.5% and 19% for predicting no change", "least_change_taken_as_resolved": "7%"}, "dielectric constant κ": {"bar": "missed, with an error in a change of 37% (45% among films), against a bar of 15% and 90% for predicting no change", "least_change_taken_as_resolved": "57%"}, "Tauc gap": {"bar": "missed, with an error in a change of 23%, against a bar of 9% and 39% for predicting no change", "least_change_taken_as_resolved": "26%"}, "mean bond length": {"bar": "missed, with an error in a change of 2.7% among films, against a bar of 2% and 22% for predicting no change", "least_change_taken_as_resolved": "4%"}, "mean coordination number": {"bar": "missed, with an error in a change of 13% (15% among films), against a bar of 10% and 69% for predicting no change", "least_change_taken_as_resolved": "17%"}}}, "known_limit": "In the comparison with measurements, five of nine films with much La or Zr had a calculated κ of 1.6 to 1.8 times the measured one, though two of LaLuO₃ had a third too little. So a rise in κ that comes from adding either may not be real.", "atoms_in_the_cell": {"Al": 20, "La": 20, "O": 60}, "density_g_per_cm3": 4.968, "youngs_modulus_gpa": 102.456, "mean_coordination": 5.6, "mean_bond_length_angstrom": 2.217, "formation_energy_ev_per_atom": -3.503, "bulk_modulus_gpa": 81.757, "shear_modulus_gpa": 39.677, "failures": [], "structure_from_the_learned_potential": {"cubic_cell_side_angstrom": 11.247, "positions_angstrom": {"Al": [[2.187, 0.162, 1.635], [4.181, 8.021, 9.196], [0.344, 1.602, 2.728], [5.846, 5.393, 9.506], [6.273, 6.054, 4.13], [1.971, 0.519, 9.821], [0.915, 3.577, 8.274], [6.489, 9.882, 3.995], [0.826, 6.877, 5.311], [1.659, 0.964, 4.923], [6.945, 8.797, 9.779], [1.312, 9.143, 10.711], [10.866, 7.335, 1.279], [4.768, 10.873, 8.834], [11.22, 3.748, 5.369], [5.035, 8.443, 5.868], [9.183, 6.044, 5.324], [4.349, 11.122, 5.458], [4.947, 5.541, 1.374], [8.348, 0.769, 2.711]], "La": [[3.135, 8.529, 2.796], [9.957, 10.644, 0.358], [7.836, 7.927, 1.999], [7.262, 0.285, 6.601], [10.503, 0.602, 7.83], [7.692, 2.132, 10.226], [3.657, 5.767, 6.861], [11.202, 2.859, 11.156], [10.698, 9.869, 4.168], [1.788, 9.293, 7.257], [1.862, 4.36, 2.744], [7.444, 3.907, 6.891], [5.405, 2.541, 3.778], [5.542, 10.8, 0.974], [2.052, 6.126, 10.743], [8.801, 4.194, 2.467], [3.944, 2.731, 0.357], [8.935, 8.488, 7.088], [9.165, 5.683, 9.961], [4.137, 2.298, 7.652]], "O": [[1.054, 5.139, 4.96], [9.654, 4.416, 4.833], [0.911, 11.233, 6.146], [4.215, 4.234, 2.349], [0.09, 7.858, 10.872], [1.275, 2.012, 9.159], [3.772, 6.813, 1.13], [2.997, 0.583, 11.225], [6.342, 5.981, 2.341], [2.038, 4.073, 0.311], [10.145, 8.725, 2.097], [8.342, 1.874, 7.837], [6.64, 9.092, 5.572], [1.691, 9.603, 1.101], [4.964, 6.916, 4.978], [5.034, 10.963, 7.097], [9.032, 3.756, 0.124], [7.457, 4.413, 9.274], [0.971, 6.365, 1.758], [8.054, 0.662, 0.968], [0.705, 10.563, 9.873], [1.38, 8.248, 4.374], [5.427, 4.71, 11.122], [5.747, 0.159, 4.438], [2.537, 8.439, 9.655], [5.756, 8.952, 2.719], [6.282, 4.479, 4.823], [1.3, 0.057, 3.433], [10.854, 9.248, 7.811], [3.724, 10.704, 2.283], [7.739, 2.269, 3.366], [5.182, 9.392, 9.79], [3.055, 11.189, 8.582], [5.463, 1.073, 9.552], [3.319, 1.288, 5.389], [10.367, 7.323, 5.311], [10.063, 0.665, 2.986], [10.937, 3.27, 2.234], [4.188, 6.302, 9.374], [1.709, 7.003, 6.835], [2.296, 2.044, 2.243], [9.296, 10.614, 6.019], [11.088, 3.108, 6.988], [0.478, 0.817, 1.028], [7.961, 6.631, 4.211], [2.489, 3.975, 7.66], [5.53, 1.711, 1.55], [7.999, 10.341, 3.276], [0.719, 2.406, 4.462], [9.392, 6.328, 1.048], [7.608, 9.79, 8.502], [7.597, 9.225, 0.084], [4.367, 8.115, 7.451], [5.295, 4.424, 7.99], [8.656, 6.013, 7.002], [5.87, 2.226, 6.262], [3.8, 9.505, 5.163], [9.792, 1.156, 10.064], [6.851, 7.031, 9.593], [0.135, 4.665, 9.44]]}}, "structure_relaxed_by_dft": {"cubic_cell_side_angstrom": 11.265, "positions_angstrom": {"Al": [[2.181, 0.152, 1.617], [4.179, 8.037, 9.194], [0.358, 1.614, 2.731], [5.843, 5.398, 9.543], [6.243, 6.06, 4.154], [1.971, 0.51, 9.802], [0.927, 3.579, 8.27], [6.507, 9.91, 4.0], [0.831, 6.892, 5.332], [1.688, 0.983, 4.916], [6.949, 8.792, 9.81], [1.308, 9.161, 10.71], [10.86, 7.358, 1.267], [4.771, 10.896, 8.857], [11.264, 3.758, 5.364], [5.029, 8.469, 5.864], [9.198, 6.04, 5.345], [4.373, 11.165, 5.479], [4.942, 5.521, 1.408], [8.388, 0.798, 2.734]], "La": [[3.142, 8.562, 2.823], [9.961, 10.646, 0.349], [7.839, 7.939, 2.033], [7.278, 0.279, 6.616], [10.532, 0.594, 7.814], [7.715, 2.121, 10.255], [3.689, 5.774, 6.86], [11.24, 2.835, 11.163], [10.729, 9.911, 4.185], [1.823, 9.306, 7.223], [1.86, 4.405, 2.707], [7.436, 3.911, 6.921], [5.431, 2.548, 3.79], [5.584, 10.814, 0.977], [2.048, 6.142, 10.753], [8.849, 4.221, 2.45], [3.944, 2.71, 0.392], [8.953, 8.488, 7.102], [9.185, 5.66, 9.973], [4.133, 2.295, 7.664]], "O": [[1.074, 5.158, 4.954], [9.69, 4.423, 4.844], [0.934, 0.003, 6.137], [4.222, 4.202, 2.382], [0.076, 7.881, 10.883], [1.295, 2.017, 9.152], [3.715, 6.757, 1.218], [2.972, 0.58, 11.221], [6.347, 5.967, 2.366], [2.054, 4.083, 0.282], [10.15, 8.74, 2.112], [8.354, 1.867, 7.846], [6.648, 9.103, 5.573], [1.682, 9.616, 1.088], [4.916, 6.967, 4.936], [5.049, 10.98, 7.12], [9.069, 3.75, 0.128], [7.451, 4.406, 9.312], [0.922, 6.354, 1.747], [8.117, 0.682, 0.983], [0.7, 10.579, 9.865], [1.394, 8.284, 4.421], [5.403, 4.715, 11.156], [5.768, 0.167, 4.451], [2.544, 8.46, 9.667], [5.767, 8.976, 2.727], [6.141, 4.517, 4.918], [1.326, 0.067, 3.429], [10.899, 9.29, 7.742], [3.733, 10.716, 2.251], [7.758, 2.312, 3.366], [5.193, 9.402, 9.79], [3.064, 11.206, 8.571], [5.462, 1.075, 9.596], [3.35, 1.316, 5.386], [10.38, 7.325, 5.319], [10.095, 0.698, 3.056], [10.967, 3.28, 2.223], [4.19, 6.322, 9.4], [1.726, 7.002, 6.852], [2.283, 2.046, 2.203], [9.3, 10.629, 6.024], [11.124, 3.103, 6.98], [0.448, 0.797, 1.043], [7.948, 6.593, 4.246], [2.503, 3.978, 7.651], [5.582, 1.705, 1.544], [8.007, 10.384, 3.268], [0.757, 2.43, 4.45], [9.373, 6.362, 1.037], [7.666, 9.776, 8.55], [7.569, 9.229, 0.113], [4.381, 8.126, 7.452], [5.296, 4.433, 8.029], [8.672, 6.021, 7.03], [5.89, 2.218, 6.293], [3.802, 9.556, 5.186], [9.813, 1.144, 10.072], [6.856, 7.028, 9.613], [0.137, 4.659, 9.447]]}}, "run_times": ["melt and quench on the learned potential PET-MAD-S 1.6 (with VASP's single points, to correct its pressure), 6 runs (100 atoms): 3,581 to 4,133 s each on 4 vCPUs (Intel Xeon).", "r²SCAN+rVV10 relaxation in VASP, 6 runs (100 atoms): 363 to 1,317 s each on 16 vCPUs (AMD EPYC, Intel Xeon).", "r²SCAN response to a field in VASP, 4 runs (100 atoms): 1,412 to 2,972 s each on 16 vCPUs (AMD EPYC, Intel Xeon).", "r²SCAN+rVV10 force constants in VASP, 4 runs (100 atoms): 551 to 1,227 s each on 16 vCPUs (AMD EPYC, Intel Xeon).", "r²SCAN+rVV10 elastic constants in VASP, 6 runs (100 atoms): 739 to 1,664 s each on 16 vCPUs (AMD EPYC).", "HSE06 levels in VASP, 4 runs (100 atoms): 163 to 341 s each on 16 vCPUs (AMD EPYC, Intel Xeon).", "r²SCAN optical spectrum in VASP, 4 runs (100 atoms): 434 to 813 s each on 16 vCPUs (AMD EPYC, Intel Xeon)."]}